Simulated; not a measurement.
{"formula": "La3Nb2N6", "space_group": "I4/mmm", "property": "plasma frequency and Fermi velocity", "method": {"name": "r²SCAN", "program": "The DFT code and BoltzTraP2 26.3.1", "known_error": "In our tests on 28 metals, its plasma frequencies missed the measured ones by 13% in the median and were mostly too high, most of all in the magnets Fe and FeSn, at 1.7 and 2.6 times the measured."}, "notes": ["BoltzTraP2 interpolated the bands from 2044 irreducible k-points. The sums over the Fermi surface are at 300 K, without spin–orbit coupling. The plasma frequency is Drude's, unscreened. All electrons are taken to have one mean free path λ, which isn't calculated. Correlations that make electrons heavier are left out."], "values": {"plasma_frequency_eV": 2.81, "rms_fermi_velocity_1e5_m_per_s": 5.25, "resistivity_times_mean_free_path_1e-16_ohm_m2": 36.7, "lowest_plasma_frequency_eV": 0.47, "highest_plasma_frequency_eV": 3.42, "resistivity_times_mean_free_path_along_best_axis_1e-16_ohm_m2": 25.0, "resistivity_times_mean_free_path_along_worst_axis_1e-16_ohm_m2": 570}, "structure": {"cell": {"a": 4.077, "c": 20.147}, "sites": [["La", "2a", 0, 0, 0], ["La", "4e", 0, 0, 0.1798], ["Nb", "4e", 0, 0, 0.3982], ["N", "4e", 0, 0, 0.3019], ["N", "8g", 0, 0.5, 0.0853]], "relaxed_in": "r²SCAN", "starting_structure": "a measured one from the Crystallography Open Database"}, "ground_state": {"method": "r²SCAN", "program": "dft", "energy_above_hull_meV_per_atom": 0, "magnetic_order": "none"}, "notes_on_the_results": {"notes": ["The plasma frequency is 3.42 eV in the ab plane and 0.47 along c, with a root mean square of 2.81.", "The resistivity times λ is 25.0 × 10⁻¹⁶ Ω m² in the ab plane and 570 along c, with a harmonic mean of 36.7."]}, "run_times": {"this_property": ["r²SCAN single point with band energies (11 atoms, 256 k-points, bands at 60 k-points): 26 s on 4 vCPUs (AMD EPYC).", "r²SCAN single point with band energies, 8 runs (11 atoms, 256 k-points): from 6 s (bands at 157 k-points) to 73 s (bands at 2,044 k-points) on 16 vCPUs, summing to 2.8 min.", "BoltzTraP2, band interpolation and Boltzmann transport, 5 runs (11 atoms, 4 bands): from 3 s (60 irreducible k-points) to 24 s (2,044 irreducible k-points) on 4 vCPUs (Intel Xeon), summing to 41 s.", "Together these used 49 vCPU-minutes."]}}